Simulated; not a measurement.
{"formula": "LaCuNb2O7Br", "space_group": "P4/mmm", "property": "electric field gradients and quadrupole couplings", "method": {"name": "r²SCAN+U (U = 3 eV on Cu)", "program": "dft", "known_error": "In our tests on 74 crystals, none a known magnet or with a U, 83 quadrupole couplings lay typically 10% from the measured ones, but small ones can be far off, and in four salts with nearly degenerate d orbitals Fe's Mössbauer splittings were mostly 1.6 to 3 times too large."}, "notes": ["The gradients are for atoms at rest. Vzz is the tensor's principal value of largest size. A coupling is the size of eQVzz/h, for the isotope's tabulated quadrupole moment Q (Stone, IAEA, INDC(NDS)-0833, 2021). A site's number counts its element's sites in the structure's order.", "The gradients are those of the magnetic state, whose order, uneven filling of the orbitals or slight distortion can give a site a gradient or an asymmetry that the structure's symmetry forbids. Where it makes a site's atoms differ, the largest is given. An NQR line leaves out the hyperfine field of that order, which would split it.", "The remaining notes are on the crystal's structure and ground state.", "A real form can lie above another if it is made at high pressure or temperature. DFT can also misrank two forms, as r²SCAN puts rutile above anatase, and hcp Co above bcc.", "In our tests on ten oxides and oxychlorides of divalent Cu, the gap in r²SCAN with a U missed measured ones by 0.4 eV on average, and was from 1.0 too narrow to 0.4 too wide.", "r²SCAN+U can choose the wrong magnetic order, or give one to a crystal that really has none."], "caution": "The crystal's structure or ground state is in some doubt; see the notes after the results.", "values": {"sites": {"La": {"Vzz_1e21_V_per_m2": 3.06, "asymmetry": 0.0, "isotope": "139La", "quadrupole_coupling_size_MHz": 15.3, "highest_NQR_line_MHz": 3.27}, "Cu": {"Vzz_1e21_V_per_m2": 11.5, "asymmetry": 0.04, "Vzz_axis": "along c (towards a neighbouring O)", "isotope": "63Cu", "quadrupole_coupling_size_MHz": 61.4, "highest_NQR_line_MHz": 30.7}, "Nb": {"Vzz_1e21_V_per_m2": -4.39, "asymmetry": 0.01, "isotope": "93Nb", "quadrupole_coupling_size_MHz": 33.9, "highest_NQR_line_MHz": 5.66}, "O1": {"Vzz_1e21_V_per_m2": 1.47, "asymmetry": 0.01, "isotope": "17O", "quadrupole_coupling_size_MHz": 0.909, "highest_NQR_line_MHz": 0.273}, "O2": {"Vzz_1e21_V_per_m2": 2.4, "asymmetry": 0.0, "isotope": "17O", "quadrupole_coupling_size_MHz": 1.48, "highest_NQR_line_MHz": 0.445}, "O3": {"Vzz_1e21_V_per_m2": -3.11, "asymmetry": 0.62, "isotope": "17O", "quadrupole_coupling_size_MHz": 1.93, "highest_NQR_line_MHz": 0.542}, "Br": {"Vzz_1e21_V_per_m2": -29.2, "asymmetry": 0.04, "isotope": "79Br", "quadrupole_coupling_size_MHz": 218, "highest_NQR_line_MHz": 109}}}, "structure": {"cell": {"a": 3.893, "c": 11.735}, "sites": [["La", "1a", 0, 0, 0], ["Cu", "1d", 0.5, 0.5, 0.5], ["Nb", "2h", 0.5, 0.5, 0.1913], ["O", "1c", 0.5, 0.5, 0], ["O", "2h", 0.5, 0.5, 0.3427], ["O", "4i", 0, 0.5, 0.155], ["Br", "1b", 0, 0, 0.5]], "relaxed_in": "r²SCAN+U (U = 3 eV on Cu)", "starting_structure": "a calculated one from the Materials Project"}, "ground_state": {"method": "r²SCAN+U", "program": "dft", "energy_above_hull_meV_per_atom": 38, "magnetic_order": "antiferromagnetic"}, "notes_on_the_results": {"notes": ["By Löwdin's projections, Cu's d orbitals hold 9.30 electrons, and dxy + dx²−y² − (dxz + dyz)/2 − dz² is +0.66, with z along the axis of Vzz. These counts move charge from anions to cations, so they compare only between sites with like neighbours, and to about 0.03 electron. A positive imbalance makes Vzz more positive, but uneven p orbitals, which aren't counted, often outweigh it.", "The remaining notes are on the crystal's structure and ground state.", "Another structure of this formula, one from the Materials Project in space group Pbam, lies 9 meV per atom below the crystal.", "The electrons with a U may settle in several states, and this is the lowest that a search found in this cell."]}, "run_times": {"this_property": ["r²SCAN+U single point with electric field gradients (24 atoms, 400 k-points, spin-polarised): 87 s on 16 vCPUs (AMD EPYC).", "r²SCAN+U single point (24 atoms, 400 k-points, spin-polarised): 80 s on 16 vCPUs (AMD EPYC).", "Together these used 45 vCPU-minutes."]}}